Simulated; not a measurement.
{"formula": "SrZrGe2O7", "space_group": "C2", "property": "piezoelectric response", "method": {"name": "r²SCAN, from the Berry phases and stresses of strained cells, the Born charges and the vibrations at Γ, at 0 K", "program": "dft", "known_error": "In our tests of r²SCAN on three crystals like wurtzite, d₃₃ was 2 to 20% from the measured one, and a soft crystal's coefficients, or those whose electrons' and atoms' parts largely cancel, can be much further off."}, "notes": ["The coefficients are the independent ones of one domain, in Voigt's notation, with x along a and y in the plane of a and b. e is for a held strain, and d for a free crystal. Both change sign in the inverted crystal.", "The remaining notes are on the crystal's structure and ground state.", "The gap in r²SCAN is typically 20 to 30% too narrow, by our tests."], "structure": {"cell": {"a": 7.211, "b": 8.888, "c": 4.859, "beta": 100.09}, "sites": [["Sr", "2a", 0, 0, 0], ["Zr", "2a", 0, 0.5952, 0], ["Ge", "4c", 0.2166, 0.2725, 0.4275], ["O", "2b", 0, 0.1961, 0.5], ["O", "4c", 0.1225, 0.7788, 0.2642], ["O", "4c", 0.1776, 0.4395, 0.2353], ["O", "4c", 0.2182, 0.6301, 0.7848]], "relaxed_in": "r²SCAN", "starting_structure": "a calculated one from the Open Quantum Materials Database"}, "values": {"largest_longitudinal_e_C_per_m2": 0.87, "largest_longitudinal_d_pC_per_N": 7.1, "largest_shear_d_pC_per_N": 15.0, "size_of_hydrostatic_d_pC_per_N": 2.9, "largest_longitudinal_g_mV_m_per_N": 59.6, "largest_thickness_coupling_k2_percent": 3.6, "largest_shear_thickness_coupling_k2_percent": 8.5, "largest_clamped_film_e31f_C_per_m2": 1.07, "largest_harvesting_figure_GPa": 7.8, "e_C_per_m2": {"e14": 0.53, "e16": 0.35, "e21": -0.09, "e22": -0.35, "e23": -0.37, "e25": 0.08, "e34": -0.78, "e36": -0.05}, "d_pC_per_N": {"d14": 6.8, "d16": 4.5, "d21": 1.1, "d22": -2.6, "d23": -1.5, "d25": 2.9, "d34": -13.4, "d36": 4.5}, "elastic_constants_GPa": {"C11": 232, "C12": 77.2, "C13": 97.3, "C22": 153, "C23": 106, "C33": 187, "C44": 64.8, "C55": 76.8, "C66": 47.6, "C15": -4.1, "C25": 39.8, "C35": 23.3, "C46": 19.8}}, "ground_state": {"method": "r²SCAN", "program": "dft", "energy_above_hull_meV_per_atom": 12, "magnetic_order": "none"}, "notes_on_the_results": {"notes": ["The longitudinal e is largest in size along (x, y, z) = (−0.16, 0.63, 0.76), at −0.87 C/m². Of that, −0.06 comes from the electrons with the atoms held, and −0.81 from the atoms' shifts, to which the vibration at 60 cm⁻¹ (73% Sr, by kinetic energy) gives −0.51.", "A plate's most nearly longitudinal thickness vibration has a coupling k² of up to 3.6%, with the plate's normal along (x, y, z) = (−0.25, 0.69, 0.68). Along it, the static permittivity with the cell held is 12.8, and the stiffness against stretching is 171 GPa. A shear thickness vibration's k² is up to 8.5%, with the normal along (x, y, z) = (−0.27, 0.00, 0.96). Its motion is along (x, y, z) = (0.00, 1.00, 0.00), with an e of 0.82 C/m² in size and a stiffness at zero field of 53.4 GPa. The static permittivity along that normal is 15.4.", "In a film that its substrate holds in the plane, the transverse coefficient e₃₁,f, which is the charge on its faces for a stretch in the plane, is up to 1.07 C/m² in size, with the film's normal along (x, y, z) = (−0.59, 0.37, 0.72). With that normal, e₃₁,f is +1.07 C/m² for a stretch along (x, y, z) = (−0.35, 0.69, −0.64), against −0.11 for one across that. Of the +1.07, +0.02 comes from the electrons with the atoms held, and +1.05 from the atoms' shifts, to which the vibration at 60 cm⁻¹ (73% Sr, by kinetic energy) gives +1.03. The harvesting figure e₃₁,f²/ε is up to 7.8 GPa, with the normal along (x, y, z) = (−0.53, 0.43, 0.73), where e₃₁,f is 1.06 C/m² in size and the film's relative permittivity is 16.3.", "In size, the largest longitudinal d is 7.1 pC/N, along (x, y, z) = (−0.23, 0.63, 0.74). The largest voltage coefficient g of a plate with electrodes on its faces, which is d over the free crystal's permittivity, both along its normal, is 59.6 mV m/N, along (x, y, z) = (−0.14, 0.71, 0.69). The largest shear coefficient of any cut is 15.0 pC/N in size, with the field along (x, y, z) = (−0.28, 0.00, 0.96), and the shear in a plane that contains the field. The hydrostatic coefficient, which is the polarisation that an equal pressure on all sides gives, is 2.9 pC/N in size. For a field along the polar axis, in whichever sense gives the larger result, the least of the three principal strain coefficients is −1.8 pC/N."]}, "run_times": {"this_property": ["r²SCAN DFPT Γ-point phonons, permittivity and Born charges with their ground state (11 atoms, 64 k-points, further k-points of its own for the field's response): 27 s on 16 vCPUs (AMD EPYC).", "r²SCAN single point with Berry-phase polarisation, 9 runs (11 atoms, 5×5×5 k-mesh): 13 to 21 s each on 4 vCPUs (AMD EPYC), summing to 2.4 min.", "Together these used 17 vCPU-minutes."]}}